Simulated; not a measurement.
{"reaction": "B(NEt2)3 + HF → BF(NEt2)2 + HNEt2", "what": "Exchange of NEt2 in tris(diethylamino)borane with HF, in the gas", "ligands": {"NEt2": "diethylamido"}, "about": "Each species is calculated as one uncharged molecule in vacuum, in its lowest form found, whatever its form in a real solid, liquid or vapour. Molecules are chosen to fill series, and some have never been made.", "series": ["Exchange of NEt2 in M(NEt2)3 with HF, in the gas", "Exchange of X in BX3 with HF, in the gas", "Exchange of NEt2 in B(NEt2)3 with a co-reactant, in the gas"], "method": {"program": "The DFT code, in Gaussian basis sets, with all electrons and scalar relativity (X2C).", "structures": "Shapes, conformers and spins were searched with the learned potential OrbMol-v2. The lowest few of each spin were then relaxed in PBE0-D3(BJ), which also gave the harmonic vibrations. That used x2c-TZVPPall on C and H, and the energies' basis on other atoms.", "energies": "Single points on those structures, each with a search for lower electronic states, in x2c-TZVPPall (quadruple zeta from K on) with added diffuse functions, and with no counterpoise correction. Open shells are unrestricted, and so is a singlet where that lowers it. Each species has the spin that is lowest in ωB97M-V, which is the main method. ωB97M(2) is a double hybrid.", "CCSD(T)": "On restricted Hartree–Fock orbitals, in x2c-TZVPPall, plus MP2's change on going to x2c-QZVPPall with added diffuse functions. Hf to Hg instead have cc-pwCVTZ-PP and cc-pwCVQZ-PP, with core potentials. The valence is correlated, with any shells just under it, and the rest is frozen. It isn't extrapolated to a complete basis.", "thermal_terms": "An ideal gas at 1 bar, of rigid rotors with PBE0-D3(BJ)'s unscaled harmonic vibrations. The entropy of modes under about 100 cm⁻¹ is damped by Grimme's formula. Only one conformer counts, so entropies and free energies of floppy molecules are rough. All the methods share these terms, and the spin–orbit shift.", "charges_and_bond_orders": "Intrinsic charges and spin populations come from the DFT code's own form of intrinsic atomic orbitals, and bond orders are Wiberg–Mayer indices in similar orbitals.", "spin_orbit_coupling": "Only degenerate radicals' first-order lowering is counted, from their PBE0 orbitals, or for a free atom from the DFT code's built-in PBE atom."}, "check_against_measurements": "This reaction counts as unchecked, as the check had too few cases like it. On 30 measured exchange enthalpies (nearly all the mean, per ligand, of replacing all of a centre's halides, methyls or hydrides with HF or water), ωB97M-V is off by a mean of 5 kJ/mol (11%), and passes the marks that were set beforehand.", "check_of_the_search": "Of 139 random reactions that were searched again, with 2.5 times the effort and other random starts, 0 of 263 species and 2 of 32 saddles came out over 4 kJ/mol lower. The largest fall in a barrier was 41 kJ/mol (13%). The reaction enthalpies moved by a mean of 0.1 kJ/mol (0.04%). That leaves out 1 whose repeat hadn't ended.", "products_less_reactants": {"enthalpy_at_298_K_kJ_per_mol": {"ωB97M-V": -70.8, "PBE0-D3(BJ)": -68.2, "r²SCAN-D4": -77.0, "ωB97M(2)": -69.3, "CCSD(T)": -67.4}, "agreement": "The 5 values agree on its sign. They span 10 kJ/mol, or 14% of ωB97M-V's.", "its_parts_kJ_per_mol": {"ωB97M-V electronic energy": -74.3, "spin–orbit shift": 0.0, "PBE0-D3(BJ) zero-point energy": 7.9, "heating to 298 K": -4.4}, "PBE0-D3(BJ)_entropy_at_298_K_J_per_mol_K": 59, "ωB97M-V_Gibbs_energy_at_1_bar_kJ_per_mol": {"298 K": -88, "500 K": -103, "700 K": -117}, "D3(BJ)_dispersion's_part_of_PBE0's_value_kJ_per_mol": 24.4}, "barrier": {"path": "One step, in the reactant's spin, in which one molecule of the co-reactant binds to the centre, and passes a hydrogen to the leaving ligand's donor atom. No other mechanism was searched, and one may be faster. Any complex of the two reactants isn't calculated here. Where a Lewis acid meets a base such as NH3 or H2O, the barrier from their complex can be higher by 100 kJ/mol or more.", "search": "It's the lowest found in 48 tries with the learned potential OrbMol-v2, refined in PBE0-D3(BJ). Only the potential's own saddle, which lies close by, was followed downhill to both sides.", "check_against_measurements": "This kind of step is unchecked, as the check had no such case. A check on 9 measured activation energies (of β-hydride elimination from alkyls of B, Al and Ga, and of the decay of SiH4, Si2H6 and GeH4) missed its marks, as only 5 gave a saddle in PBE0. With ωB97M-V added for such saddles, 9 of the same cases give one, and ωB97M-V is off by a mean of 10 kJ/mol (6.3%), and most on Si2H6, whose saddle lies under its products. Its changes between like molecules are 83% off, and too few are clear for a verdict.", "from_the_separate_reactants_to_the_saddle_without_tunnelling": {"enthalpy_at_298_K_kJ_per_mol": {"ωB97M-V": 35.6, "PBE0-D3(BJ)": 40.4, "r²SCAN-D4": 29.9, "ωB97M(2)": 39.8, "CCSD(T)": 45.8}, "agreement": "The 5 values agree on its sign. They span 16 kJ/mol, or 45% of ωB97M-V's.", "its_parts_kJ_per_mol": {"ωB97M-V electronic energy": 33.2, "spin–orbit shift": 0.0, "PBE0-D3(BJ) zero-point energy": 8.3, "heating to 298 K": -6.0}, "PBE0-D3(BJ)_entropy_at_298_K_J_per_mol_K": -141, "ωB97M-V_Gibbs_energy_at_1_bar_kJ_per_mol": {"298 K": 78, "500 K": 106, "700 K": 134}, "D3(BJ)_dispersion's_part_of_PBE0's_value_kJ_per_mol": -14.9}, "saddle_in_PBE0-D3(BJ)": {"imaginary_wavenumber_cm⁻¹": 374, "breaking": [{"bond": "F–H", "length_Å": 1.431, "order": 0.18}, {"bond": "B–N", "length_Å": 1.581, "order": 0.76}], "forming": [{"bond": "N–H", "length_Å": 1.093, "order": 0.63}, {"bond": "B–F", "length_Å": 2.117, "order": 0.19}], "moving_hydrogen's_intrinsic_charge_e": 0.37, "centre's_intrinsic_charge_e": 0.44, "atoms_Å": "B 0.000 0.000 0.000; C 0.143 2.898 -2.185; C 0.668 1.504 -1.881; N -0.307 0.644 -1.239; C -1.448 0.291 -2.064; C -1.094 -0.603 -3.241; H 0.939 3.515 -2.607; H -0.218 3.383 -1.275; H -0.675 2.885 -2.907; H 1.043 1.052 -2.807; H 1.522 1.587 -1.211; H -1.946 1.201 -2.419; H -2.173 -0.245 -1.455; H -0.407 -0.117 -3.936; H -1.996 -0.862 -3.800; H -0.641 -1.520 -2.864; C 2.569 -2.210 0.098; C 2.315 -0.777 -0.341; N 1.332 -0.109 0.492; C 1.804 0.375 1.766; C 2.671 1.623 1.657; H 3.311 -2.684 -0.549; H 2.949 -2.257 1.121; H 1.636 -2.772 0.040; H 1.939 -0.787 -1.364; H 3.253 -0.209 -0.356; H 0.947 0.615 2.394; H 2.362 -0.409 2.295; H 3.554 1.449 1.042; H 3.014 1.939 2.645; H 2.106 2.444 1.210; C -2.113 -1.890 2.562; C -0.987 -0.925 2.256; N -1.219 -0.199 0.986; C -2.165 0.921 1.103; C -1.540 2.145 1.739; H -1.904 -2.420 3.492; H -2.198 -2.625 1.760; H -3.073 -1.385 2.681; H -0.860 -0.205 3.066; H -0.055 -1.472 2.136; H -2.512 1.168 0.102; H -3.033 0.587 1.675; H -1.206 1.956 2.761; H -0.683 2.483 1.153; H -2.265 2.958 1.776; F -0.707 -1.944 -0.452; H -1.486 -1.026 0.323"}}, "rates": {"method": "Transition-state theory for this one path, with no tunnelling or recrossing, for a free precursor molecule in 100 Pa of the co-reactant. It's capped where the step or its reverse would outrun the collisions of hard spheres 5 Å across. Where the two bind by over about 90 kJ/mol, most of the precursor can be held as their complex, and reacts more slowly than this. It's the forward rate alone, in the high-pressure limit, so a small molecule at a reactor's pressure can be far slower, and a surface far faster. The rates aren't checked against measurements, and an error of 10 kJ/mol changes one 8-fold at 300 °C. The methods share their entropies, whose error can be tenfold too, and isn't in the spread.", "200 °C": {"log10_of_the_rate_per_s": {"ωB97M-V": -1.3, "PBE0-D3(BJ)": -1.8, "r²SCAN-D4": -0.7, "ωB97M(2)": -1.7, "CCSD(T)": -2.4}, "spread_across_methods_in_powers_of_ten": 1.8, "in_ωB97M-V": {"set_by": "the saddle", "ΔH_kJ_per_mol": 34, "log10_of_the_prefactor_of_exp(−ΔH/RT)_per_s": 2.5}}, "300 °C": {"log10_of_the_rate_per_s": {"ωB97M-V": -0.5, "PBE0-D3(BJ)": -0.9, "r²SCAN-D4": 0.0, "ωB97M(2)": -0.9, "CCSD(T)": -1.4}, "spread_across_methods_in_powers_of_ten": 1.4, "in_ωB97M-V": {"set_by": "the saddle", "ΔH_kJ_per_mol": 34, "log10_of_the_prefactor_of_exp(−ΔH/RT)_per_s": 2.6}}, "400 °C": {"log10_of_the_rate_per_s": {"ωB97M-V": 0.0, "PBE0-D3(BJ)": -0.3, "r²SCAN-D4": 0.5, "ωB97M(2)": -0.3, "CCSD(T)": -0.7}, "spread_across_methods_in_powers_of_ten": 1.2, "in_ωB97M-V": {"set_by": "the saddle", "ΔH_kJ_per_mol": 34, "log10_of_the_prefactor_of_exp(−ΔH/RT)_per_s": 2.7}}}, "species": [{"species": "B(NEt2)3", "name": "tris(diethylamino)borane", "formula": "C12H30BN3", "spin": "singlet", "starts_relaxed": {"by the learned potential": 60, "by DFT, until clearly higher": 2}, "in_PBE0-D3(BJ)": {"bonds_to_the_centre": [{"ligand": "NEt2", "count": 3, "distances_Å": {"B–N": 1.439}, "bond_order": 1.12, "relaxed_force_constant_N_per_m": 517, "ligand's_intrinsic_charge_e": -0.11}], "angles_degrees": {"N–B–N": [120]}, "centre's_charge_e": {"intrinsic": 0.34, "Bader": 2.24}, "dipole_moment_D": 0.0, "highest_filled_level_eV": -5.81, "orbital_gap_eV": 5.52, "zero_point_energy_kJ_per_mol": 1116.4, "entropy_at_298_K_J_per_mol_K": 601, "strongest_harmonic_infrared_bands_[cm⁻¹,km/mol]": [[1304, 392], [1468, 497], [1477, 242], [2995, 321], [3125, 365]], "atoms_Å": "B 0.000 0.000 0.000; C 0.049 2.443 -2.648; C 0.606 1.105 -2.185; N -0.311 0.349 -1.361; C -1.559 -0.036 -1.983; C -1.384 -0.946 -3.189; H 0.808 2.995 -3.205; H -0.257 3.049 -1.793; H -0.815 2.324 -3.304; H 0.924 0.528 -3.064; H 1.504 1.283 -1.594; H -2.146 0.843 -2.281; H -2.150 -0.559 -1.231; H -0.856 -0.449 -4.006; H -2.358 -1.258 -3.572; H -0.820 -1.841 -2.918; C 2.771 -2.304 -0.012; C 2.270 -0.964 -0.529; N 1.357 -0.298 0.374; C 1.886 0.052 1.674; C 3.052 1.027 1.616; H 3.398 -2.788 -0.764; H 3.370 -2.198 0.894; H 1.932 -2.967 0.213; H 1.741 -1.124 -1.468; H 3.134 -0.328 -0.766; H 1.076 0.505 2.244; H 2.196 -0.841 2.234; H 3.922 0.599 1.114; H 3.362 1.306 2.625; H 2.767 1.936 1.082; C -2.213 -1.969 2.051; C -1.030 -1.013 2.068; N -1.046 -0.052 0.987; C -2.173 0.854 0.954; C -2.274 1.747 2.181; H -2.110 -2.711 2.846; H -2.268 -2.496 1.096; H -3.162 -1.453 2.208; H -0.988 -0.515 3.046; H -0.110 -1.590 1.978; H -2.062 1.482 0.070; H -3.120 0.311 0.829; H -2.457 1.174 3.093; H -1.353 2.316 2.320; H -3.100 2.453 2.068"}}, {"species": "HF", "name": "hydrogen fluoride", "formula": "HF", "smiles": "F", "spin": "singlet"}, {"species": "BF(NEt2)2", "name": "bis(diethylamino)fluoroborane", "formula": "C8H20BFN2", "spin": "singlet", "starts_relaxed": {"by the learned potential": 48, "by DFT, until clearly higher": 2}, "in_PBE0-D3(BJ)": {"bonds_to_the_centre": [{"ligand": "F", "count": 1, "distances_Å": {"B–F": 1.362}, "bond_order": 0.88, "relaxed_force_constant_N_per_m": 541, "ligand's_intrinsic_charge_e": -0.39}, {"ligand": "NEt2", "count": 2, "distances_Å": {"B–N": 1.418}, "bond_order": 1.17, "relaxed_force_constant_N_per_m": 578, "ligand's_intrinsic_charge_e": -0.08}], "angles_degrees": {"F–B–N": [115], "N–B–N": [129]}, "centre's_charge_e": {"intrinsic": 0.56, "Bader": 2.31}, "dipole_moment_D": 1.79, "highest_filled_level_eV": -6.01, "orbital_gap_eV": 5.8, "zero_point_energy_kJ_per_mol": 756.6, "entropy_at_298_K_J_per_mol_K": 500, "strongest_harmonic_infrared_bands_[cm⁻¹,km/mol]": [[1307, 222], [1558, 599], [3048, 170], [3123, 151], [3136, 132]], "atoms_Å": "B 0.000 0.000 0.000; F -0.123 -0.931 0.986; C -0.139 1.839 2.751; C 0.959 1.423 1.785; N 0.494 1.262 0.416; C 0.417 2.497 -0.332; C 1.754 2.987 -0.868; H -0.907 1.068 2.805; H -0.614 2.772 2.439; H 0.266 1.992 3.754; H 1.764 2.164 1.796; H 1.401 0.485 2.121; H -0.011 3.274 0.313; H -0.291 2.378 -1.151; H 2.193 2.261 -1.555; H 2.470 3.149 -0.061; H 1.632 3.933 -1.399; C -1.247 0.881 -3.228; C -0.061 0.218 -2.544; N -0.386 -0.433 -1.294; C -1.001 -1.742 -1.446; C 0.004 -2.860 -1.669; H -2.037 0.159 -3.442; H -0.943 1.330 -4.176; H -1.679 1.663 -2.600; H 0.727 0.950 -2.373; H 0.372 -0.524 -3.226; H -1.704 -1.702 -2.285; H -1.595 -1.960 -0.559; H -0.506 -3.814 -1.825; H 0.659 -2.959 -0.802; H 0.626 -2.670 -2.546"}}, {"species": "HNEt2", "name": "diethylamine", "formula": "C4H11N", "smiles": "CCNCC", "spin": "singlet"}], "run_times": ["search over shapes, conformers and spins, with the learned potential OrbMol-v2, 4 runs (2 to 46 atoms): 10 to 491 s each on 4 vCPUs (AMD EPYC).", "PBE0-D3(BJ) relaxations and vibrations, in the DFT code, 2 runs (32 to 46 atoms): 176 to 507 s each on 16 vCPUs (AMD EPYC, Intel Xeon).", "single points in four functionals, with PBE0's charges and bond orders, in the DFT code, 3 runs (32 to 48 atoms): 161 to 476 s each on 16 vCPUs (AMD EPYC).", "PBE0-D3(BJ) relaxations and vibrations, in the DFT code, 2 runs (2 to 16 atoms): 4 to 40 s each on 4 vCPUs (AMD EPYC).", "single points in four functionals, with PBE0's charges and bond orders, in the DFT code, 2 runs (2 to 16 atoms): 9 to 66 s each on 4 vCPUs (AMD EPYC).", "CCSD(T) in a triple-zeta basis, and MP2 in a quadruple-zeta one, in the DFT code, 3 runs (32 to 48 atoms): 60 to 244 s each on one H200.", "CCSD(T) in a triple-zeta basis, and MP2 in a quadruple-zeta one, in the DFT code (2 atoms): 3 s on 4 vCPUs (AMD EPYC).", "CCSD(T) in a triple-zeta basis, and MP2 in a quadruple-zeta one, in the DFT code (16 atoms): 30 s on 16 vCPUs (AMD EPYC).", "search for the saddle point, with the learned potential OrbMol-v2 (48 atoms): 2,952 s on 4 vCPUs (AMD EPYC).", "PBE0-D3(BJ) saddle search and vibrations, in the DFT code (48 atoms): 496 s on 16 vCPUs (AMD EPYC)."]}